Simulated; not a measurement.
{"formula": "Pt2AuZn", "space_group": "R-3m", "property": "Bader charges", "method": {"name": "r²SCAN, with Bader's analysis of the density", "program": "our DFT code", "known_error": "In our tests on over 100 crystals, our DFT code's and VASP's mean charges of an element differed by 0.01 e in the median, and by about 0.3 e at most, in perchlorates, where our DFT code's match a calculation with all the electrons."}, "notes": ["A Bader charge is not an oxidation state: in a salt it's usually smaller, and in an alloy it also counts how the atoms share the space.", "Our own script averages the atoms' charges, and gives any maximum of the density on a bond between two like atoms of a non-metal or metalloid to those atoms.", "Electrons between the atoms, as in an electride, count as an atom's unless the density has a maximum there.", "The values leave out spin–orbit coupling."], "structure": {"cell": {"a": 2.822, "c": 26.812}, "sites": [["Pt", "6c", 0, 0, 0.2422], ["Au", "3a", 0, 0, 0], ["Zn", "3b", 0, 0, 0.5]], "relaxed_in": "r²SCAN", "starting_structure": "a calculated one from the Alexandria database"}, "values": {"mean_charges_e": {"Pt": -0.33, "Au": 0.01, "Zn": 0.65}, "mean_basin_volumes_Å3": {"Pt": 17.2, "Au": 16.8, "Zn": 10.4}}, "ground_state": {"method": "r²SCAN", "program": "our DFT code", "energy_above_hull_meV_per_atom": 61, "magnetic_order": "none"}, "run_times": {"this_property": ["Our DFT code, r²SCAN single point with Bader charges (4 atoms, 3,456 k-points): 33 s on 4 vCPUs (Intel Xeon)."]}}